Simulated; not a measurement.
{"series": "Ions by the loss of H from AlHClₙ, in the gas", "what_changes": "the number of Cl ligands, n", "about": "These values are gathered from the members' own records, and the series may have further members that aren't given here. A pair of members is compared in the methods that have both. The methods disagree on it if two put it in opposite orders, each by more than any stated margin, and it's otherwise too close to tell if one is within that margin. Signs are counted likewise. A percentage is null where the mean size is within the margin. Agreement between methods doesn't show that they're right.", "quantities": [{"quantity": "the threshold at 0 K of dissociative attachment, with the electron on what is lost, in eV", "methods_and_checks": ["A threshold is the least energy that an electron has to bring for the parts at rest, with no barrier or resonance calculated, and a negative one means that the step gives out energy. Single points in PySCF, in a triple-zeta basis with diffuse functions (quadruple zeta for CCSD(T)), on ωB97X-D3(BJ) structures, with a shared spin–orbit shift and, unless the value is vertical, zero-point energy. A member may never have been made. Each ion has the lowest form that any start reached. Other isomers weren't searched for, and may lie lower. Thresholds of attachment aren't checked against measurements."], "members": [{"member": "e⁻ + AlH → Al + H⁻", "ωB97M-V": 2.35, "PBE0-D3(BJ)": 2.3, "r²SCAN-D4": 2.22, "B2GP-PLYP-D3(BJ)": 2.45, "CCSD(T)": 2.34}, {"member": "e⁻ + AlHCl → AlCl + H⁻", "ωB97M-V": 0.58, "PBE0-D3(BJ)": 0.96, "r²SCAN-D4": 1.07, "B2GP-PLYP-D3(BJ)": 0.96, "CCSD(T)": 0.76}, {"member": "e⁻ + AlHCl2 → AlCl2 + H⁻", "ωB97M-V": 2.85, "PBE0-D3(BJ)": 2.77, "r²SCAN-D4": 2.7, "B2GP-PLYP-D3(BJ)": 2.96, "CCSD(T)": 2.87}], "agreement": {"margin": 0.05, "all methods": {"on_each_member's_sign": {"agree": 3, "disagree": 0}, "on_each_pair's_order": {"agree": 3, "disagree": 0}}, "PBE0-D3(BJ) against ωB97M-V": {"on_each_member's_sign": {"agree": 3, "disagree": 0}, "on_each_pair's_order": {"agree": 3, "disagree": 0}, "mean_difference": 0.0833, "mean_absolute_difference_as_percent_of_the_mean_size": 8.8, "mean_absolute_difference_in_changes_between_members_as_percent_of_their_mean_size": 20.3}, "r²SCAN-D4 against ωB97M-V": {"on_each_member's_sign": {"agree": 3, "disagree": 0}, "on_each_pair's_order": {"agree": 3, "disagree": 0}, "mean_difference": 0.07, "mean_absolute_difference_as_percent_of_the_mean_size": 13.3, "mean_absolute_difference_in_changes_between_members_as_percent_of_their_mean_size": 28.2}, "B2GP-PLYP-D3(BJ) against ωB97M-V": {"on_each_member's_sign": {"agree": 3, "disagree": 0}, "on_each_pair's_order": {"agree": 3, "disagree": 0}, "mean_difference": 0.197, "mean_absolute_difference_as_percent_of_the_mean_size": 10.2, "mean_absolute_difference_in_changes_between_members_as_percent_of_their_mean_size": 12.3}, "CCSD(T) against ωB97M-V": {"on_each_member's_sign": {"agree": 3, "disagree": 0}, "on_each_pair's_order": {"agree": 3, "disagree": 0}, "mean_difference": 0.0633, "mean_absolute_difference_as_percent_of_the_mean_size": 3.6, "mean_absolute_difference_in_changes_between_members_as_percent_of_their_mean_size": 8.4}}}, {"quantity": "the threshold at 0 K of dissociative ionisation, in eV", "methods_and_checks": ["A threshold is the least energy that an electron has to bring for the parts at rest, with no barrier or resonance calculated, and a negative one means that the step gives out energy. Single points in PySCF, in a triple-zeta basis with diffuse functions (quadruple zeta for CCSD(T)), on ωB97X-D3(BJ) structures, with a shared spin–orbit shift and, unless the value is vertical, zero-point energy. A member may never have been made. Each ion has the lowest form that any start reached. Other isomers weren't searched for, and may lie lower. The check that follows covers only the members that are marked as within it. On 16 measured thresholds of dissociative ionisation (of halomethanes, three hydrides and three carbonyls), ωB97M-V is off by a mean of 0.25 eV (2.1%), which passes the limit of 3% that was set beforehand, as do its trends."], "members": [{"member": "e⁻ + AlH → Al⁺ + H + 2 e⁻", "ωB97M-V": 8.77, "PBE0-D3(BJ)": 8.97, "r²SCAN-D4": 9.06, "B2GP-PLYP-D3(BJ)": 8.84, "CCSD(T)": 9.02}, {"member": "e⁻ + AlHCl → AlCl⁺ + H + 2 e⁻", "ωB97M-V": 10.63, "PBE0-D3(BJ)": 10.68, "r²SCAN-D4": 10.72, "B2GP-PLYP-D3(BJ)": 10.6, "CCSD(T)": 10.73}, {"member": "e⁻ + AlHCl2 → AlCl2⁺ + H + 2 e⁻", "ωB97M-V": 11.35, "PBE0-D3(BJ)": 11.29, "r²SCAN-D4": 11.34, "B2GP-PLYP-D3(BJ)": 11.29, "CCSD(T)": 11.41}], "agreement": {"margin": 0.05, "all methods": {"on_each_member's_sign": {"agree": 3, "disagree": 0}, "on_each_pair's_order": {"agree": 3, "disagree": 0}}, "PBE0-D3(BJ) against ωB97M-V": {"on_each_member's_sign": {"agree": 3, "disagree": 0}, "on_each_pair's_order": {"agree": 3, "disagree": 0}, "mean_difference": 0.0633, "mean_absolute_difference_as_percent_of_the_mean_size": 1.0, "mean_absolute_difference_in_changes_between_members_as_percent_of_their_mean_size": 10.1}, "r²SCAN-D4 against ωB97M-V": {"on_each_member's_sign": {"agree": 3, "disagree": 0}, "on_each_pair's_order": {"agree": 3, "disagree": 0}, "mean_difference": 0.123, "mean_absolute_difference_as_percent_of_the_mean_size": 1.3, "mean_absolute_difference_in_changes_between_members_as_percent_of_their_mean_size": 11.6}, "B2GP-PLYP-D3(BJ) against ωB97M-V": {"on_each_member's_sign": {"agree": 3, "disagree": 0}, "on_each_pair's_order": {"agree": 3, "disagree": 0}, "mean_difference": -0.00667, "mean_absolute_difference_as_percent_of_the_mean_size": 0.5, "mean_absolute_difference_in_changes_between_members_as_percent_of_their_mean_size": 5.0}, "CCSD(T) against ωB97M-V": {"on_each_member's_sign": {"agree": 3, "disagree": 0}, "on_each_pair's_order": {"agree": 3, "disagree": 0}, "mean_difference": 0.137, "mean_absolute_difference_as_percent_of_the_mean_size": 1.3, "mean_absolute_difference_in_changes_between_members_as_percent_of_their_mean_size": 7.4}}}, {"quantity": "the threshold at 0 K of dissociative attachment, with the electron on what remains, in eV", "methods_and_checks": ["A threshold is the least energy that an electron has to bring for the parts at rest, with no barrier or resonance calculated, and a negative one means that the step gives out energy. Single points in PySCF, in a triple-zeta basis with diffuse functions (quadruple zeta for CCSD(T)), on ωB97X-D3(BJ) structures, with a shared spin–orbit shift and, unless the value is vertical, zero-point energy. A member may never have been made. Each ion has the lowest form that any start reached. Other isomers weren't searched for, and may lie lower. Thresholds of attachment aren't checked against measurements."], "members": [{"member": "e⁻ + AlH → Al⁻ + H", "ωB97M-V": 2.8, "PBE0-D3(BJ)": 2.38, "r²SCAN-D4": 2.32, "B2GP-PLYP-D3(BJ)": 2.66, "CCSD(T)": 2.62}, {"member": "e⁻ + AlHCl → AlCl⁻ + H", "ωB97M-V": 1.33, "PBE0-D3(BJ)": 1.27, "r²SCAN-D4": 1.42, "B2GP-PLYP-D3(BJ)": 1.38, "CCSD(T)": 1.34}, {"member": "e⁻ + AlHCl2 → AlCl2⁻ + H", "ωB97M-V": 1.19, "PBE0-D3(BJ)": 1.13, "r²SCAN-D4": 1.3, "B2GP-PLYP-D3(BJ)": 1.23, "CCSD(T)": 1.24}], "agreement": {"margin": 0.05, "all methods": {"on_each_member's_sign": {"agree": 3, "disagree": 0}, "on_each_pair's_order": {"agree": 3, "disagree": 0}}, "PBE0-D3(BJ) against ωB97M-V": {"on_each_member's_sign": {"agree": 3, "disagree": 0}, "on_each_pair's_order": {"agree": 3, "disagree": 0}, "mean_difference": -0.18, "mean_absolute_difference_as_percent_of_the_mean_size": 10.2, "mean_absolute_difference_in_changes_between_members_as_percent_of_their_mean_size": 22.4}, "r²SCAN-D4 against ωB97M-V": {"on_each_member's_sign": {"agree": 3, "disagree": 0}, "on_each_pair's_order": {"agree": 3, "disagree": 0}, "mean_difference": -0.0933, "mean_absolute_difference_as_percent_of_the_mean_size": 12.8, "mean_absolute_difference_in_changes_between_members_as_percent_of_their_mean_size": 36.6}, "B2GP-PLYP-D3(BJ) against ωB97M-V": {"on_each_member's_sign": {"agree": 3, "disagree": 0}, "on_each_pair's_order": {"agree": 3, "disagree": 0}, "mean_difference": -0.0167, "mean_absolute_difference_as_percent_of_the_mean_size": 4.3, "mean_absolute_difference_in_changes_between_members_as_percent_of_their_mean_size": 11.8}, "CCSD(T) against ωB97M-V": {"on_each_member's_sign": {"agree": 3, "disagree": 0}, "on_each_pair's_order": {"agree": 3, "disagree": 0}, "mean_difference": -0.04, "mean_absolute_difference_as_percent_of_the_mean_size": 4.5, "mean_absolute_difference_in_changes_between_members_as_percent_of_their_mean_size": 14.3}}}]}